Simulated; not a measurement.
{"formula": "RbNdO2", "space_group": "R-3m", "property": "elastic stiffness", "method": {"name": "r²SCAN, from the stresses under strains of about 1% with the atoms relaxed, at 0 K", "program": "our DFT code", "known_error": "In our tests of r²SCAN on semiconductors and insulators without moments, the bulk modulus was typically 6% from the measured one (167 crystals), and the shear modulus 4%, mostly too high (57)."}, "notes": ["The constants are the independent ones, in Voigt's notation, with x along a and y in the plane of a and b.", "The first three moduli are a polycrystal's, as Hill's means of Reuss's and Voigt's bounds, and they give the sound speeds and the Debye temperature. The hydrostatic bulk modulus is a single crystal's, in the limit of zero pressure. The minimum conductivity is Cahill's estimate of what vibrations alone would carry in the same solid fully disordered, at high temperature, and isn't the crystal's.", "An elastically stable crystal can still have unstable vibrations.", "With 4f held in the core, any softening from those electrons' order or their response to a strain is left out. In our tests on 19 such crystals of trivalent lanthanides, eight of them elements, the bulk modulus was typically 4% from the measured one.", "The remaining notes are on the crystal's structure and ground state.", "Nd is calculated as trivalent, with its 4f electrons held in the core, so their moment and levels are left out. Its PAW file is pslibrary's, regenerated with an added f projector that was set by agreement with VASP.", "The gap in r²SCAN is usually too narrow, but the 4f levels that are left out, above all Pr's and Tb's, can really lie inside a wide gap, and make the real one narrower still."], "values": {"bulk_modulus_GPa": 77.4, "shear_modulus_GPa": 43.5, "young_modulus_GPa": 110, "poisson_ratio": 0.26, "elastically_stable": true, "elastic_constants_GPa": {"C11": 173, "C12": 52.6, "C13": 34.3, "C33": 123, "C44": 28.5, "C14": 4.2}, "density_g_per_cm3": 5.75, "hydrostatic_bulk_modulus_GPa": 75.8, "bulk_modulus_bounds_GPa": [75.8, 78.9], "shear_modulus_bounds_GPa": [40.6, 46.5], "universal_anisotropy_index": 0.78, "bulk_over_shear_modulus": 1.78, "young_moduli_along_x_y_z_GPa": [151, 151, 112], "linear_compressibilities_along_x_y_z_per_TPa": [3.5, 3.5, 6.19], "longitudinal_sound_speed_km_per_s": 4.85, "transverse_sound_speed_km_per_s": 2.75, "mean_sound_speed_km_per_s": 3.06, "debye_temperature_K": 342, "minimum_lattice_thermal_conductivity_W_per_m_K": 0.81}, "structure": {"cell": {"a": 3.647, "c": 19.679}, "sites": [["Rb", "3a", 0, 0, 0], ["Nd", "3b", 0, 0, 0.5], ["O", "6c", 0, 0, 0.2275]], "relaxed_in": "r²SCAN", "starting_structure": "a measured one from the Crystallography Open Database"}, "ground_state": {"method": "r²SCAN", "program": "our DFT code", "energy_above_hull_meV_per_atom": 0, "magnetic_order_without_4f_moments": "none"}, "run_times": {"this_property": ["Our DFT code, r²SCAN relaxation in a fixed cell for the elastic constants, 5 runs (4 atoms, 256 k-points): from 6 s (1 step) to 15 s (3 steps) on 4 vCPUs (AMD EPYC), summing to 56 s."]}}